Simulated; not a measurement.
{"formula": "MgCoMn3O8", "space_group": "Cm", "property": "Bader charges", "method": {"name": "r²SCAN+U (U = 2.3 eV on Co and 1.7 eV on Mn), with Bader's analysis of the density", "program": "our DFT code", "known_error": "In our tests on over 100 crystals, our DFT code's and VASP's mean charges of an element differed by 0.01 e in the median, and by about 0.3 e at most, in perchlorates, where our DFT code's match a calculation with all the electrons."}, "notes": ["Sites are numbered by element in the order of the structure's list, and are given only where an element's atoms differ by 0.05 e or more.", "A Bader charge is not an oxidation state: in a salt it's usually smaller, and in an alloy it also counts how the atoms share the space.", "Our own script averages the atoms' charges, and gives any maximum of the density on a bond between two like atoms of a non-metal or metalloid to those atoms.", "The remaining notes are on the crystal's structure and ground state.", "In our tests on oxides, the gap in r²SCAN with a U missed measured ones by 0.5 eV on average, and was about as often too wide as too narrow.", "r²SCAN+U can choose the wrong magnetic order, or give one to a crystal that really has none."], "structure": {"cell": {"a": 10.368, "b": 5.759, "c": 5.913, "beta": 127.12}, "sites": [["Mg", "2a", 0, 0, 0], ["Co", "2a", 0.3801, 0, 0.6233], ["Mn", "2a", 0.3798, 0, 0.1301], ["Mn", "4b", 0.1254, 0.2547, 0.6204], ["O", "2a", 0.1402, 0, 0.8617], ["O", "2a", 0.1315, 0, 0.4132], ["O", "2a", 0.6261, 0, 0.8254], ["O", "2a", 0.6108, 0, 0.3874], ["O", "4b", 0.3592, 0.2288, 0.8691], ["O", "4b", 0.4007, 0.2262, 0.3754]], "relaxed_in": "r²SCAN+U (U = 2.3 eV on Co and 1.7 eV on Mn)", "starting_structure": "a calculated one from the Materials Project"}, "values": {"mean_charges_e": {"Mg": 1.76, "Co": 1.41, "Mn": 1.99, "O": -1.14}, "charges_of_unlike_sites_e": {"O1": -1.22, "O2": -1.27, "O3": -1.03, "O4": -1.0, "O5": -1.27, "O6": -1.03}, "mean_basin_volumes_Å3": {"Mg": 5.4, "Co": 9.1, "Mn": 6.8, "O": 13.2}}, "ground_state": {"method": "r²SCAN+U", "program": "our DFT code", "energy_above_hull_meV_per_atom": 70, "magnetic_order": "ferrimagnetic"}, "notes_on_the_results": {"notes": ["The remaining notes are on the crystal's structure and ground state.", "The crystal's structure is within 0.1 Å of space group R3m."]}, "run_times": {"this_property": ["Our DFT code, r²SCAN+U single point with Bader charges (13 atoms, 294 k-points, spin-polarised): 2.0 min on 16 vCPUs (Intel Xeon)."]}}